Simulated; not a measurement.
{"fragment": "Al(N(CH3)2)2Cp", "formula": "AlC9H17N2", "abbreviations": {"Cp": "cyclopentadienyl, C5H5"}, "face": "Al₃Sc(111)", "about": "Part of a network of reactions for the thermal atomic layer deposition of Al3Sc on itself. The slab was cut from the crystal at rev-vdW-DF2's lattice (a = 4.094 Å), and is 7.3 Å thick, with its lowest 50% of atoms held and Al and Sc outermost. In rev-vdW-DF2 it had the lowest surface energy of 9 endings of 5 low-index faces that aren't polar, each in its smallest cell, at chemical potentials midway between those of the film's equilibria with its two neighbouring solids. In rev-vdW-DF2's tests of this slab with Cl, CO and an adatom, a finer k-mesh than the energies' moved an energy of adsorption by up to 0.03 eV (2.3%), a wider cell (where the site was the same) by 0.04 eV (2.8%), and more held layers by 0.11 eV (7.6%), where the percentages are of those energies' mean size.", "method": "Plane-wave PAW DFT. rev-vdW-DF2 made the structures and vibrations, from starts that learned potentials proposed, and r²SCAN+rVV10, optB88-vdW and RPBE are single points on those structures. optB88-vdW is close kin to rev-vdW-DF2, so their agreement shows little, and RPBE has no dispersion, so it binds large fragments too weakly. A star marks what is adsorbed. Each fragment is alone in its cell on a clean face, where a film that grows is crowded and rough. Energies are electronic, with no zero-point energy unless they say so. The slab is Al84Sc28, with its lowest 56 atoms held, in a cell of 2.03 nm² by 25 Å, with a dipole correction. Its k-mesh is 2×2 shifted for structures and 2×2 shifted for energies, which are extrapolated from a Gaussian smearing of 0.2 eV. Each energy had a search for lower electronic states. rev-vdW-DF2's also tested for a magnet, and the other methods have spin only where it found one. Free molecules and solids were relaxed in rev-vdW-DF2 too, in cells and meshes of their own, and each method has one cutoff for them and the slab. Atoms count as bonded within 1.22 times the sum of their covalent radii plus 0.1 Å, and hollows of different stacking aren't told apart. Wavenumbers are with the slab held still, so by the reduced mass the stretch of a bond to one of its atoms is too low, by up to about half where that atom is much the lighter.", "search": "The learned potential PET-MAD relaxed 112 starts, which were made by docking it at random sites. It then tried 96 changes to the lowest. Another learned potential relaxed 144 more starts. DFT relaxed 4 of the proposed structures.", "known_errors": ["Against 9 binding energies of H, O and small molecules on Ru, Rh and Ir, derived from measurements, the mean absolute error was 0.33 eV (29% of the mean size) in rev-vdW-DF2, 0.49 (43%) in r²SCAN+rVV10, 0.33 (29%) in optB88-vdW and 0.29 (25%) in RPBE. In rev-vdW-DF2, all of them were too strong. RPBE's error is mostly that of NH₃ and two alkanes, which it binds too weakly or not at all. In rev-vdW-DF2, 7 differences between them of over 0.2 eV (0.61 on average) were 25% off, and 100% had the right sign. So rev-vdW-DF2 missed our pass mark (0.2 eV and 25%, with differences under 50% off and 85% right in sign). Trends between faces are barely tested. No measured case had a halogen, a precursor or a large ligand, or was on Mo or a compound.", "In all 26 whole reactions that were checked against tabulated enthalpies (of metal halides, carbonyls and RuO₄), all four methods put the way from the gaseous precursor to the film too far uphill, by a mean 1.6 to 1.9 eV a molecule (47% to 57% of the mean size). Their spread doesn't show this error, and how it's shared among the steps is unknown.", "A random 75 early fragments were searched again, about three times as hard and from another seed. In rev-vdW-DF2 that found a state over 0.1 eV lower (3% of a mean formation energy) in 6 of them, by at most 0.8 eV. The larger ones among them had had about 50 to 65 starts on PET-MAD, where later ones have 112."], "adsorption_energy_eV": {"reaction": "Al(N(CH3)2)2Cp(g) → Al(N(CH3)2)2(Cp)*", "rev-vdW-DF2": -2.16, "r²SCAN+rVV10": -2.19, "optB88-vdW": -2.26, "RPBE": -0.14, "range": "2.12 eV, 126% of their mean size (0.10 eV without RPBE)", "signs": "agree"}, "formation_energy_eV": {"reaction": "Al(solid) + 9 CH4(g) + 2 NH3(g) → Al(N(CH3)2)2(Cp)* + 12.5 H2(g)", "rev-vdW-DF2": 7.07, "r²SCAN+rVV10": 8.26, "optB88-vdW": 6.66, "RPBE": 10.82, "range": "4.16 eV, 51% of their mean size (1.60 eV without RPBE)", "signs": "agree"}, "desorption": {"about": "Whole, by detailed balance with an ideal gas, assuming that every collision sticks with no barrier, on 15 sites a nm². It may react sooner. The adsorbate's atoms vibrate harmonically on a rigid slab, with imaginary modes and those under 50 cm⁻¹ raised to that, which understates the entropy of what is loosely bound.", "°C": [200, 300, 400], "rev-vdW-DF2_zero_point_change_on_adsorbing_eV": 0.03, "free_energy_of_adsorption_at_10_Pa_eV": {"rev-vdW-DF2": [-0.53, -0.19, 0.13], "r²SCAN+rVV10": [-0.56, -0.23, 0.1], "optB88-vdW": [-0.63, -0.29, 0.03]}, "log10_rate_constant_per_s": {"rev-vdW-DF2": [-1.8, 2.0, 4.7], "r²SCAN+rVV10": [-2.2, 1.7, 4.4], "optB88-vdW": [-2.9, 1.2, 4.0], "range": [1.1, 0.8, 0.7]}, "unbound_at_this_structure_or_too_weakly_bound_for_a_rate_in": ["RPBE"]}, "in_rev-vdW-DF2": {"bonded": "Al to 2 Al and 1 Sc; N to 1 Sc; N to 1 Al; C to 1 Sc", "bonds_to_the_slab_Å": {"Al1–Al(s)": [2.66, 2.85], "Al1–Sc(s)": [3.0], "N6–Sc(s)": [2.42], "N15–Al(s)": [2.11], "C20–Sc(s)": [2.74]}, "own_bonds_Å": {"Al1–N6": 1.92, "C2–N6": 1.48, "N6–C7": 1.48, "Al1–N15": 1.96, "C11–N15": 1.48, "N15–C16": 1.48, "C20–C22": 1.38, "Al1–C24": 2.11, "C22–C24": 1.47, "C24–C26": 1.47, "C20–C28": 1.44, "C26–C28": 1.37}, "bader_charge_e": "not given, as its basins were doubtful", "work_function_eV": {"clean": 4.43, "with_it": 3.84}, "d_band_centre_of_the_bonded_atoms_when_clean_eV": 1.96, "largest_move_of_a_slab_atom_Å": 0.29, "wavenumbers_cm-1": "52 67 78 84 98 125 139 147 160 163 169 183 191 206 211 220 239 293 312 330 342 378 397 403 419 537 549 579 625 704 740 769 811 818 873 888 891 899 962 979 1011 1019 1025 1062 1069 1075 1083 1091 1100 1122 1126 1194 1200 1213 1276 1374 1375 1384 1401 1408 1411 1413 1421 1427 1429 1436 1448 1450 1461 1484 2847 2851 2867 2891 2907 2913 2931 2943 2966 2976 2989 3013 3024 3050 3109 3146 3148", "poses_and_their_eV_above_it_on_the_structures_mesh": [["Al to 2 Al and 1 Sc; N to 1 Sc; N to 1 Al; C to 1 Sc", 0.0], ["Al to 2 Al and 1 Sc; N to 1 Sc; N to 1 Al; C to 1 Sc", 0.02], ["Al to 2 Al and 1 Sc; N to 1 Sc; N to 1 Al; C to 1 Sc", 0.06]], "structure_Å": "Al1 0.00 0.00 2.27; C2 0.45 2.68 2.96; H3 0.54 2.62 4.06; H4 1.42 2.41 2.51; H5 0.24 3.74 2.69; N6 -0.63 1.80 2.46; C7 -1.86 2.24 3.16; H8 -1.84 1.98 4.24; H9 -2.76 1.82 2.71; H10 -1.95 3.34 3.08; C11 -1.16 -2.65 2.84; H12 -0.28 -3.06 2.32; H13 -0.98 -2.67 3.93; H14 -2.02 -3.33 2.63; N15 -1.48 -1.29 2.37; C16 -2.71 -0.90 3.08; H17 -2.51 -0.72 4.16; H18 -3.46 -1.70 3.00; H19 -3.16 0.00 2.64; C20 3.40 -1.64 2.69; H21 4.14 -2.38 2.35; C22 2.09 -1.92 3.02; H23 1.62 -2.89 2.95; C24 1.48 -0.71 3.59; H25 0.82 -0.83 4.46; C26 2.59 0.25 3.67; H27 2.52 1.24 4.12; C28 3.71 -0.29 3.09; H29 4.68 0.20 2.99; Sc(s) -0.97 1.78 0.06; Al(s) -1.69 -1.14 0.27; Al(s) 1.21 -0.09 -0.10; Sc(s) 3.36 -2.04 -0.02"}, "run_times": ["a search for a fragment's poses with the learned potential PET-MAD (141 atoms): 1,379 s on 16 vCPUs (Intel Xeon).", "relaxations with a learned potential, and not DFT (141 atoms): 34 s on one shared H100.", "rev-vdW-DF2 relaxation of a slab, 5 runs (112 to 141 atoms): 53 to 702 s each on 16 vCPUs (AMD EPYC, Intel Xeon).", "rev-vdW-DF2 single point on a slab, with a search for lower electronic states, 3 runs (112 to 141 atoms): 30 to 342 s each on 16 vCPUs (AMD EPYC, Intel Xeon).", "r²SCAN+rVV10 single point on a slab, with a search for lower electronic states, 2 runs (112 to 141 atoms): 126 to 255 s each on 16 vCPUs (AMD EPYC).", "optB88-vdW single point on a slab, with a search for lower electronic states, 2 runs (112 to 141 atoms): 40 to 43 s each on 16 vCPUs (AMD EPYC).", "RPBE single point on a slab, with a search for lower electronic states, 2 runs (112 to 141 atoms): 31 to 33 s each on 16 vCPUs (AMD EPYC).", "rev-vdW-DF2 force constants of an adsorbate by finite differences in the DFT code, 5 runs (141 atoms): 670 to 2,860 s each on 16 vCPUs (AMD EPYC, Intel Xeon)."]}